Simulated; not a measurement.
{"formula": "Sc4IrCu2In", "space_group": "R-3m", "property": "relaxed structure and formation energy", "method": {"name": "r²SCAN", "program": "dft", "known_error": "On alloys and other crystals with few anions or none in our tests, it missed measured formation enthalpies by 0.05 eV per atom and volumes by 1.5% on average. Its competing phases and elements may have used any of our builds. Put on one zero, their energies agreed within 0.13 meV per atom in nine of ten, but about one magnetic run in fifty ended in another state."}, "notes": ["A learned potential took the relaxation's first steps, and DFT finished it. No distortion of lower symmetry was looked for, except any that an order of spins or orbitals brings, so the crystal may be unstable against one.", "The values with spin–orbit coupling rest on a further run, with no atom moved. All the others leave it out.", "The hull is built from a list of measured and predicted phases of these elements, in the same method. Most of those were relaxed by a learned potential and then loosely by DFT, which in a few left the potential's cell as it was.", "In our tests the cohesive energies of 22 transition metals missed by 0.4 eV per atom on average, and a compound carries its elements' errors in proportion.", "The states at the Fermi level are averaged over about 0.1 eV.", "A label such as Sc1 counts that element's sites, in the structure's order.", "The formation energy is relative to hcp Sc (ferromagnetic in r²SCAN, unlike the real metal; the moments lower that metal by about 40 meV per Sc atom), fcc Ir, fcc Cu and tetragonal In.", "Our list of phases has no other structure of this formula, so none was compared."], "structure": {"cell": {"a": 4.686, "c": 23.043}, "sites": [["Sc", "6c", 0, 0, 0.1158], ["Sc", "6c", 0, 0, 0.368], ["Ir", "3a", 0, 0, 0], ["Cu", "6c", 0, 0, 0.2432], ["In", "3b", 0, 0, 0.5]], "relaxed_in": "r²SCAN", "before_relaxation": {"source": "a calculated one from the Alexandria database", "space_group": "R-3m", "cell": {"a": 4.716, "c": 23.167}, "sites": [["Sc", "6c", 0, 0, 0.1158], ["Sc", "6c", 0, 0, 0.3682], ["Ir", "3a", 0, 0, 0], ["Cu", "6c", 0, 0, 0.2431], ["In", "3b", 0, 0, 0.5]]}}, "values": {"formation_energy_eV_per_atom": -0.571, "energy_above_hull_meV_per_atom": 23, "cohesive_energy_eV_per_atom": 4.75, "band_gap_eV": 0.0, "states_at_fermi_level_per_eV_per_atom": 0.58, "unenhanced_sommerfeld_coefficient_mJ_per_K2_per_mol_of_atoms": 1.36, "density_g_per_cm3": 6.98, "volume_Å3_per_atom": 18.26, "magnetic_order": "none", "formation_energy_with_spin_orbit_eV_per_atom": -0.57, "band_gap_with_spin_orbit_eV": 0.0, "states_at_fermi_level_with_spin_orbit_per_eV_per_atom": 0.55, "dimensions_of_bonding": 3, "is_polar": false, "nearest_neighbours_Å": {"Sc–Ir": 2.67, "Sc–Cu": 2.77, "Sc–In": 2.95}, "neighbours": {"Sc1": "1 Ir at 2.67 Å, 4 Cu (3 at 2.77 and 1 at 2.94 Å), 3 In at 2.95 Å and 6 Sc (3 at 3.29 and 3 at 3.58 Å)", "Sc2": "3 Ir at 2.82 Å, 4 Cu (1 at 2.88 and 3 at 2.99 Å), 1 In at 3.04 Å and 6 Sc (3 at 3.14 and 3 at 3.29 Å)", "Ir": "8 Sc (2 at 2.67 and 6 at 2.82 Å) [cube]", "Cu": "8 Sc at 2.77 to 2.99 Å and 3 In at 3.23 Å", "In": "8 Sc (6 at 2.95 and 2 at 3.04 Å) and 6 Cu at 3.23 Å"}, "shortest_distances_of_other_pairs_Å": {"Ir–Cu": 3.41}, "lowest_mixture_of_other_formulas": [{"formula": "Sc2IrCu", "space_group": "Fm-3m", "share_of_atoms": 0.429, "formation_energy_eV_per_atom": -0.741, "structure_is_from": "the Materials Project"}, {"formula": "Sc2Cu2In", "space_group": "P4/mbm", "share_of_atoms": 0.357, "formation_energy_eV_per_atom": -0.419, "structure_is_from": "the Materials Project"}, {"formula": "Sc8IrIn3", "space_group": "P6_3mc", "share_of_atoms": 0.214, "formation_energy_eV_per_atom": -0.593, "structure_is_by_analogy": true}], "energy_above_that_mixture_meV_per_atom": 23}, "notes_on_the_results": {"notes": ["No lower state came from starting with parallel spins."]}, "run_times": {"relaxation_and_ground_state": ["The learned potential PET-MAD, first guess at the structure, which DFT may not use (8 atoms): 11 s on 4 vCPUs (AMD EPYC).", "r²SCAN single point, 5 runs (8 atoms): from 7 s (64 k-points, spin-polarised) to 23 s (256 k-points, spin-polarised, light settings) on 4 vCPUs, summing to 67 s.", "r²SCAN relaxation (8 atoms, 256 k-points, 5 steps): 18 s on 4 vCPUs (AMD EPYC).", "r²SCAN single point with band energies (8 atoms, 338 k-points, bands at 154 k-points): 21 s on 4 vCPUs (AMD EPYC).", "r²SCAN single point with density of states (8 atoms, 108 k-points, 864-point k-mesh for the density of states): 13 s on 4 vCPUs (AMD EPYC).", "r²SCAN+SOC single point with density of states (8 atoms, 108 k-points, 864-point k-mesh for the density of states): 12 s on 16 vCPUs (AMD EPYC).", "Together these used 12 vCPU-minutes."]}}